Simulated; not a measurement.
{"formula": "NiF2", "space_group": "P4_2/mnm", "property": "the elastic constants, and the bulk, shear and Young's moduli", "method": {"name": "small strains, starting from the crystal as relaxed in vdW-DF2", "program": "VASP 6.6.1", "run_in": "vdW-DF2", "as_run": ["VASP strained the relaxed crystal, in vdW-DF2."], "in_general": "The cell is strained slightly along each independent direction, its atoms are relaxed, and the elastic constants are read from the stresses, in the ground state's own method and magnetic order. The moduli are Hill's means for a dense polycrystal at 0 K. They say how a perfect crystal gives at first, and nothing of when it yields or breaks. Our DFT code, VASP or ABINIT gives the forces and stresses, and our own scripts fit the constants to them. Outside our DFT code they also relax the atoms, and they correct VASP's stress for its cutoff."}, "notes": ["VASP strained the relaxed crystal, in vdW-DF2."], "caution": "Some of these results are doubtful; see the notes after them.", "values": {"bulk_modulus_in_GPa": 104, "shear_modulus_in_GPa": 38, "Young's_modulus_in_GPa": 102}, "structure": {"cell": {"a": 4.774, "c": 3.164}, "sites": [["Ni", "2a", 0, 0, 0], ["F", "4f", 0.3033, 0.3033, 0]], "relaxed_in": "vdW-DF2", "starting_structure": "a measured one from the Crystallography Open Database"}, "notes_on_the_results": {"notes": ["Elastic constants in GPa (atoms relaxed under strains of about 1%, x along a and y in the plane of a and b): C₁₁ = 125, C₁₂ = 97.3, C₁₃ = 77.4, C₃₃ = 191, C₄₄ = 37.7, C₆₆ = 83.7.", "A polycrystal, by Hill's mean: bulk modulus 104 GPa, shear modulus 38.1 GPa, Young's modulus 102 GPa, Poisson's ratio 0.34. The crystal is so anisotropic that the mean is only a rough guide, since Reuss's and Voigt's bounds put the shear modulus between 31.8 and 44.4 GPa."]}, "run_times": {"this_calculation": ["The learned potential PET-OMat, finite-difference Hessian to precondition DFT's relaxation, 5 runs (6 atoms): 8 to 10 s each on 4 vCPUs (AMD EPYC), summing to 46 s.", "VASP, vdW-DF2 relaxation in a fixed cell for the elastic constants, 5 runs (6 atoms, 250 k-points, spin-polarised): from 70 s (2 steps) to 7.1 min (5 steps) on 16 vCPUs, summing to 17 min.", "Together these used 4.6 vCPU-hours."]}}